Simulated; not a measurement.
{"formula": "HfO2", "space_group": "Pca2_1", "property": "lattice thermal conductivity", "of": {"temperature_K": 600}, "method": {"name": "the phonons' Boltzmann equation with three-phonon, four-phonon and isotope scattering, and wave-like tunnelling between branches, on forces from r²SCAN", "program": "The DFT code, phono3py 4.13 and FourPhonon 1.3, with our own scripts for the force constants", "known_error": "In our test of r²SCAN near 300 K on 44 crystals that are bonded in three dimensions, it lay typically 13% above single crystals' measured values and 50% above polycrystals', and one in ten was off by a factor of 2."}, "notes": ["The conductivity is a mean over directions, for the perfect lattice as it is at 0 K, whether or not that survives to this temperature.", "The force constants were fitted to the forces in 118 randomly displaced supercells, with Born charges found by perturbation theory with r²SCAN.", "The strongest bonds set the cubic forces' share, which says little of a loosely held atom.", "The carriers' medians are weighted by the heat that each mode carries, and that of the free path needn't be the product of the other two. These medians follow whichever modes still carry the heat, so more scattering can raise them.", "Branches are counted from the lowest at each wavevector.", "The phonons' mesh has 729 wavevectors, and a listed mode's share of the heat is that of all its equivalent wavevectors together. The modes nearest Γ also stand for the longer waves that the mesh misses, so their shares, and those of the lowest frequencies, depend on the mesh.", "Tunnelling between branches is in the conductivity, and is left out of the shares of the heat and of the medians. Tunnelling isn't calculated again for any figure in grains, with one isotope or without four-phonon scattering.", "The grains' walls are taken to scatter every phonon.", "Wavevectors q are in the reciprocal axes of the conventional cell.", "The values leave out spin–orbit coupling.", "The remaining notes are on the crystal's structure and ground state.", "The gap in r²SCAN is typically 20 to 30% too narrow, by our tests."], "structure": {"cell": {"a": 5.247, "b": 5.03, "c": 5.059}, "sites": [["Hf", "4a", 0.0325, 0.233, 0], ["O", "4a", 0.133, 0.43, 0.3604], ["O", "4a", 0.2321, 0.9612, 0.7499]], "relaxed_in": "r²SCAN", "starting_structure": "a calculated one from the Materials Project"}, "values": {"conductivity_W_per_m_K": 5.5, "conductivity_by_axis_W_per_m_K": {"a": 5.2, "b": 5.1, "c": 6.1}, "isotopically_pure_conductivity_W_per_m_K": 5.5, "conductivity_in_100_nm_grains_W_per_m_K": 4.2, "lattice_thermal_diffusivity_mm2_per_s": 1.6, "isochoric_heat_capacity_MJ_per_m3_K": 3.44, "heat_carriers": {"median_free_path_nm": 17, "median_speed_km_per_s": 2.9, "median_lifetime_ps": 5.2, "percent_of_heat_capacity_that_carries_half_the_heat": 1.0}, "frequency_below_which_heat_is_carried_cm-1": {"50%": 73, "90%": 349}, "percent_of_heat_by_frequency_cm-1": {"0 to 50": 32, "50 to 100": 32, "100 to 150": 13, "150 to 200": 8, "200 to 250": 2, "250 to 300": 2, "300 to 350": 1, "350 to 400": 2, "400 to 450": 2, "450 to 500": 1, "over 500": 4}, "percent_of_heat_by_branch": {"1": 20, "2": 26, "3": 20, "4": 1, "5": 2, "6": 3, "7 to 36": 28}, "modes_that_carry_the_most_heat": [{"branch": 3, "at": "q = (0, 1/9, 0)", "equivalent_wavevectors": 2, "frequency_cm-1": 47, "speed_km_per_s": 6.2, "lifetime_ps": 26, "percent_of_heat": 3.4}, {"branch": 3, "at": "q = (0, 0, 1/9)", "equivalent_wavevectors": 2, "frequency_cm-1": 46, "speed_km_per_s": 6.1, "lifetime_ps": 25, "percent_of_heat": 3.1}, {"branch": 2, "at": "q = (0, 1/9, 1/9)", "equivalent_wavevectors": 4, "frequency_cm-1": 36, "speed_km_per_s": 3.3, "lifetime_ps": 44, "percent_of_heat": 2.7}, {"branch": 2, "at": "q = (1/9, 0, 1/9)", "equivalent_wavevectors": 4, "frequency_cm-1": 37, "speed_km_per_s": 3.4, "lifetime_ps": 38, "percent_of_heat": 2.5}, {"branch": 2, "at": "q = (1/9, 1/9, 1/9)", "equivalent_wavevectors": 8, "frequency_cm-1": 43, "speed_km_per_s": 3.2, "lifetime_ps": 22, "percent_of_heat": 2.2}, {"branch": 1, "at": "q = (1/9, 1/9, 1/9)", "equivalent_wavevectors": 8, "frequency_cm-1": 41, "speed_km_per_s": 3.1, "lifetime_ps": 21, "percent_of_heat": 2.0}, {"branch": 2, "at": "q = (1/9, 1/9, 0)", "equivalent_wavevectors": 4, "frequency_cm-1": 34, "speed_km_per_s": 3.1, "lifetime_ps": 35, "percent_of_heat": 1.9}, {"branch": 3, "at": "q = (1/9, 0, 0)", "equivalent_wavevectors": 2, "frequency_cm-1": 43, "speed_km_per_s": 6.0, "lifetime_ps": 14, "percent_of_heat": 1.6}], "heat_capacity_weighted_anharmonic_linewidth_percent_of_frequency": 3.7, "cubic_forces_at_classical_thermal_displacements_percent_of_harmonic": 17, "four_phonon_percent_of_heat_carrying_phonons_scattering": 6, "tunnelling_percent_of_conductivity": 11}, "ground_state": {"method": "r²SCAN", "program": "dft", "energy_above_hull_meV_per_atom": 20, "magnetic_order": "none"}, "notes_on_the_results": {"notes": ["The conductivity would be 5% higher without four-phonon scattering, and unchanged in the relaxation-time approximation.", "Our own correction for the longest sound waves, which phono3py's mesh samples poorly, gives 12% of the conductivity.", "A separate calculation of its harmonic spectrum, by frozen waves, found no imaginary mode at its own wavevectors.", "The remaining notes are on the crystal's structure and ground state.", "The crystal lies 20 meV per atom above another structure of this formula, a measured one (COD 1528988) in space group P2_1/c."]}, "run_times": {"this_property": ["Drawing of randomly displaced supercells: 2 s on 4 vCPUs (Intel Xeon).", "r²SCAN single point, 52 runs: from 17 s (60 atoms, 2×2×2 k-mesh) to 47 s (60 atoms, 12 k-points) on 16 vCPUs, summing to 22 min.", "r²SCAN single point, 70 runs: from 16 s (36 atoms, 2×2×2 k-mesh) to 1.9 min (60 atoms, 6 k-points) on 4 vCPUs, summing to 48 min.", "r²SCAN DFPT permittivity and Born charges with their ground state (12 atoms, 96 k-points): 69 s on 16 vCPUs (AMD EPYC).", "phono3py and FourPhonon, phonon Boltzmann transport with three-phonon scattering and randomly sampled four-phonon processes, after a fit of force constants to given forces (12 atoms, 729 three-phonon q-points): 3.8 min on 16 vCPUs (AMD EPYC).", "Together these used 11 vCPU-hours."]}}